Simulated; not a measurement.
{"film": "amorphous In–Ga–Zn oxide (In:Ga:Zn = 1:3:6)", "defect": "one added H", "method": "Plane-wave PAW DFT in VASP 6.6.1, with the potentials In_d, Ga_d_GW, Zn, O and H, at 450 eV, in a periodic amorphous cell of about 72 metal atoms, made self-consistent at the one k-point (¼, ¼, ¼). Each run begins with a rough one in PBEsol, which in a charged cell gives a BRMIX warning, as it starts from neutral atoms. Every run is a single point at a structure that r²SCAN relaxed in our DFT code, in a cell that a learned potential had quenched. A defect's structure is a minimum from a search about one site. It needn't be the lowest there, nor its charge the stable one. The cell has one defect for about 100 O, and a uniform background cancels any charge. Its O are matched to the perfect film's by the least movement, which also names any vacant site, and a distance from the defect is from the nearest of that site and its H. r²SCAN and LAK are meta-GGAs, and HSE06 is a screened hybrid. A quadrupole coupling, as NMR sees it, is C_Q = eQV_zz/h, where V_zz is the largest principal value in size of the electric field gradient at the nucleus, with the atoms at rest and no spin. η is that tensor's asymmetry, from 0 to 1, and near 1 the sign of C_Q means little. Q is 2.85783 for ²H, −25.58 for ¹⁷O, 772 for ¹¹⁵In, 107 for ⁷¹Ga and 122 for ⁶⁷Zn, in mb (Pyykkö, Mol. Phys. 116, 1328, 2018), the last good to 8%. The cores are frozen, so their polarisation is left out. The atoms described are any H, any hydroxyl's O, the nearest metal to any H on metal and, where electrons are trapped, the nearby metal or pair of metals whose spheres gain most s electrons in r²SCAN. Beside an H, those must also match the metals that hold the electrons in our DFT code. If that leaves no O or no metal, the most changed one is added, which is that within 4 Å whose 1s level the defect moves most, up or down. In, Ga and Zn count as bonded to O within 2.65, 2.35 and 2.5 Å, and to H within 2.45, 2.2 and 2.25, and H to O within 1.3.", "film's_making": "The film is modelled by 8 cubic, periodic and stoichiometric cells of 154 atoms, with no surface and no hydrogen of their own. A learned potential cooled each from a melt, at 10 K/ps from 1,900 to 700 K, at no pressure. r²SCAN relaxed the cells to zero pressure, though a cube keeps a shear stress of about 1 GPa, and aged them: it put a vacancy (neutral, and +2) or a proton at each O, or a hydride beside each metal atom, relaxed, undid that and relaxed again, and kept any form that was over 0.04 eV lower with no O–O or metal–metal bond. A wider search can still find lower ones. A sputtered or ALD film isn't made so, and its structure may differ.", "known_errors": "Against PySCF's r²SCAN with all electrons in 11 small molecules, the gradients at In, Ga and Zn were on average 10 to 12% too small with the usual potentials, and 2 to 4% with semicore ones, which free the next s and p shells. With either they were about 4% too small at O, and 3% too large at H. In four cells of amorphous InGaZnO₄, semicore potentials raised In's by 10%, Ga's by 9% and Zn's by 4%. No value here is corrected for that. In five defects' cells with the usual potentials, a cutoff of 600 eV or four k-points moved an element's in r²SCAN by under 1% on average. No larger cell was tried, and no second code has repeated a film.", "lab_check": "Against seven measured couplings of Zn, Ga and O in crystalline oxides and hydroxides, r²SCAN's median miss was 20%, which misses our bar of 15%, LAK's 20% and HSE06's 18%. r²SCAN's were 20 to 26% too small at three Ga, 43% at the one Zn, and up to 17% too large at three O. With semicore potentials, which we tried afterwards, its median miss was 18%. We found none at In or H, or in a film.", "series": "Quadrupole couplings: added H atoms in amorphous In–Ga–Zn oxide (In:Ga:Zn = 1:3:6)", "cell": {"name": "cell 7, site 102", "atoms_with_no_defect": "In7 Ga21 Zn42 O84", "side_Å": 12.59, "film's_density_g/cm³": 5.44}, "charge": "−1", "hydrogen_is": "a hydroxyl", "atoms_within_4_Å_of_the_defect_or_described_below,_by_their_numbers_in_this_cell,_xyz_in_Å": "H 154: 0.00 0.00 0.00; O 78: 0.91 0.09 -0.33; O 90: -1.63 0.13 0.65; Zn 49: 2.00 0.11 1.29; Ga 21: -2.06 -0.89 -0.86; Zn 34: 1.22 1.78 -1.35; Zn 53: -1.52 2.13 0.32; O 108: 0.62 -0.51 2.51; Ga 10: -1.18 -0.51 2.31; O 76: -1.26 -2.49 -0.57; O 81: -1.76 0.10 -2.35; Zn 28: 2.30 -1.07 -1.63; O 92: -0.49 2.68 -1.44; O 137: 1.55 0.51 -2.78; O 126: -0.32 2.87 1.62; O 102: 3.06 -1.36 0.33; Zn 50: 1.57 2.74 1.39; Zn 65: -0.18 0.14 -3.49; Ga 9: 0.23 -3.52 -0.83; Zn 44: -2.21 1.94 -2.13; O 138: 1.39 -2.80 -2.09; O 141: 2.57 3.01 -0.46; O 140: -1.41 -2.31 2.93; Zn 46: 3.33 1.59 2.70", "about_this_form": ["Its H is bonded as at charge +1, and metals nearby trap the two further electrons. Except in Ga-rich films with no In, such forms nearly always lie over their site's form at +1 in HSE06, even with the Fermi level at the conduction edge.", "The film doesn't go back once this defect is undone, so its changes include a lasting rearrangement."], "nuclei": [{"nucleus": "²H of atom 154", "is": "a hydroxyl's H", "neighbours_(and_how_many_O_each_metal_has)": "nearest O at 0.976 and 1.76 Å; its O has Zn at 1.95 Å (3 O), Zn at 2.00 Å (4 O), Zn at 2.22 Å (5 O)", "C_Q_MHz": {"r²SCAN": 0.251, "LAK": 0.251, "HSE06": 0.252}, "η": {"r²SCAN": 0.02, "LAK": 0.02, "HSE06": 0.02}}, {"nucleus": "¹⁷O of atom 78", "is": "a hydroxyl's O", "neighbours_(and_how_many_O_each_metal_has)": "Zn at 1.95 Å (3 O), Zn at 2.00 Å (4 O), Zn at 2.22 Å (5 O); H at 0.976 Å", "from_the_defect_Å": 0.98, "in_the_perfect_film": "Zn at 1.87 Å (3 O), Zn at 2.10 Å (4 O), Zn at 2.13 Å (4 O), Zn at 2.21 Å (4 O), Zn at 2.22 Å (5 O)", "moved_from_there_Å": 2.18, "in_the_perfect_film_in_r²SCAN": {"C_Q_MHz": 3.52, "η": 0.58}, "C_Q_MHz": {"r²SCAN": -5.73, "LAK": -6.0, "HSE06": -5.82}, "η": {"r²SCAN": 0.24, "LAK": 0.24, "HSE06": 0.22}}, {"nucleus": "⁶⁷Zn of atom 46", "is": "a metal with a share of the trapped electrons", "neighbours": "O at 1.92, 1.92 and 2.33 Å; nearest metal Zn at 2.45 Å", "from_the_defect_Å": 4.58, "in_the_perfect_film": "O at 1.87, 1.92, 2.03 and 2.13 Å; nearest metal Zn at 2.80 Å", "moved_from_there_Å": 0.46, "s_electrons_gained_in_r²SCAN": 0.08, "in_the_perfect_film_in_r²SCAN": {"C_Q_MHz": -25.3, "η": 0.84}, "C_Q_MHz": {"r²SCAN": 33.0, "LAK": 34.0, "HSE06": 34.6}, "η": {"r²SCAN": 0.53, "LAK": 0.47, "HSE06": 0.47}}, {"nucleus": "⁶⁷Zn of atom 50", "is": "a metal with a share of the trapped electrons", "neighbours": "O at 1.91, 2.00 and 2.12 Å; nearest metal Zn at 2.48 Å", "from_the_defect_Å": 3.45, "in_the_perfect_film": "O at 1.94, 2.04, 2.12, 2.22 and 2.22 Å; nearest metal Zn at 2.71 Å", "moved_from_there_Å": 0.9, "s_electrons_gained_in_r²SCAN": 0.08, "in_the_perfect_film_in_r²SCAN": {"C_Q_MHz": -16.4, "η": 0.59}, "C_Q_MHz": {"r²SCAN": 19.2, "LAK": 19.1, "HSE06": 19.2}, "η": {"r²SCAN": 0.91, "LAK": 0.95, "HSE06": 0.97}}], "other_atoms_within_4_Å": {"columns": "the atom (and its neighbours), its distance from the defect in Å, C_Q in MHz in the perfect film in r²SCAN, the same here in r²SCAN, LAK and HSE06, and η here in r²SCAN", "rows": ["O 90 (Ga2Zn) 1.76 5.49 4.93 4.66 5.08 0.55", "Zn 49 (3 O) 2.38 60.0 16.3 16.9 17.2 0.62", "Ga 21 (4 O) 2.40 -12.9 -13.3 -13.3 -14.0 0.43", "Zn 34 (4 O) 2.55 24.5 -14.5 -14.8 -15.0 0.89", "Zn 53 (4 O) 2.64 -23.5 -23.2 -23.5 -24.0 0.98", "O 108 (GaZn2) 2.64 -3.05 -3.40 -3.20 -3.55 0.91", "Ga 10 (4 O) 2.65 18.3 16.9 16.9 17.5 0.40", "O 76 (Ga2Zn) 2.85 4.47 -4.37 -4.01 -4.61 1.00", "O 81 (GaZn2) 2.94 4.31 4.54 4.29 4.67 0.68", "Zn 28 (5 O, was 4 O) 3.01 -12.9 -7.9 -8.1 -8.1 0.16", "O 92 (Zn4) 3.08 4.38 3.92 3.72 4.03 0.32", "O 137 (Zn4) 3.22 -1.79 -2.42 -2.39 -2.39 0.93", "O 126 (GaZn2) 3.31 3.16 4.12 3.86 4.26 0.24", "O 102 (GaZn3) 3.37 1.28 2.74 2.64 2.83 0.44", "Zn 65 (4 O) 3.50 33.1 33.4 34.1 34.2 0.63", "Ga 9 (4 O) 3.63 10.7 12.1 12.0 12.5 0.86", "Zn 44 (4 O) 3.63 -15.4 -14.4 -14.6 -14.9 0.58", "O 138 (Ga2Zn) 3.76 5.93 6.04 5.63 6.26 0.21", "O 141 (GaZn3) 3.99 -2.22 2.44 2.21 2.58 0.06", "O 140 (Ga3) 3.99 6.11 6.20 5.82 6.39 0.21"]}, "run_times": ["r²SCAN ground state, with core levels and field gradients, in VASP, 2 runs (154 to 155 atoms): 504 to 512 s each on 16 vCPUs (AMD EPYC, Intel Xeon).", "LAK ground state, with core levels and field gradients, in VASP (155 atoms): 437 s on 16 vCPUs (AMD EPYC).", "HSE06 ground state, with core levels and field gradients, in VASP (155 atoms): 2,718 s on 16 vCPUs (AMD EPYC)."]}